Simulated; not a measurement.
{"formula": "Th3N4", "space_group": "R-3m", "property": "surface energy and band edges", "of": {"face": "(0 1 -1 5)", "termination": "N, with ThN at 0.65 Å beneath it as cut"}, "method": {"name": "r²SCAN on a slab, with HSE06 for the band edges that are marked so", "program": "dft", "known_error": "In our tests on ten faces, ionisation energies were on average 0.4 eV off in HSE06 and 0.8 in r²SCAN, and up to 1.1 and 1.7 too low (MgO), and seven faces' affinities 0.3 and 0.4 eV off on average, and up to 0.9 and 1.2; the surface energy is untested."}, "notes": ["The band edges are the crystal's own, and leave out the face's states in the gap.", "The cut breaks 14.4 Th–N (2.31 to 2.91 Å) bonds per nm², for the two new faces together.", "The slab is bare and stoichiometric. A learned potential (PET-OMat) chose its cut and starting positions, from which r²SCAN relaxed it, with its middle held. A reconstruction may have been missed.", "The values leave out spin–orbit coupling.", "The remaining notes are on the crystal's structure and ground state.", "The gap in r²SCAN is typically 20 to 30% too narrow, by our tests."], "values": {"surface_energy_J_per_m2": 1.0, "ionisation_energy_eV": 3.42, "electron_affinity_eV": 1.64, "ionisation_energy_hse06_eV": 3.8, "electron_affinity_hse06_eV": 1.41, "gap_at_face_eV": 1.63, "empty_surface_states_below_conduction_bottom_eV": 0.15, "tensile_surface_stress_averaged_over_directions_N_per_m": 1.6, "outer_atoms_move_out_from_slab_middle_A": {"N": -0.06}}, "structure": {"cell": {"a": 3.874, "c": 27.468}, "sites": [["Th", "3a", 0, 0, 0], ["Th", "6c", 0, 0, 0.2219], ["N", "6c", 0, 0, 0.1325], ["N", "6c", 0, 0, 0.377]], "relaxed_in": "r²SCAN", "starting_structure": "a measured one from the Crystallography Open Database", "slab": {"atoms": 42, "thickness_A": 17.2, "surface_cell": {"a": 3.87, "b": 10.9, "gamma": 79.8}}}, "ground_state": {"method": "r²SCAN", "program": "dft", "energy_above_hull_meV_per_atom": 0, "magnetic_order": "none"}, "run_times": {"this_property": ["The learned potential PET-OMat, first guess at the structure, which DFT may not use (7 atoms): 10 s on 4 vCPUs (AMD EPYC).", "The learned potential PET-OMat, screening and relaxations of candidate slabs, 3 runs (at most 128 atoms): from 19 s (1 face) to 3.9 min (13 faces) on 16 vCPUs, summing to 5.2 min.", "r²SCAN relaxation in a fixed cell, 2 runs (cell with vacuum, 5 steps): 14 s (14 atoms, 25 k-points) and 36 s (28 atoms, 10 k-points) on 4 vCPUs (AMD EPYC).", "r²SCAN relaxation in a fixed cell, 4 runs (cell with vacuum): from 9 s (21 atoms, 25 k-points, 2 steps) to 31 s (42 atoms, 18 k-points, 7 steps) on 16 vCPUs (AMD EPYC), summing to 89 s.", "r²SCAN single point, 9 runs: from 9 s (14 atoms, 16 k-points, cell with vacuum) to 44 s (28 atoms, 12 k-points, cell with vacuum) on 4 vCPUs, summing to 3.4 min.", "r²SCAN single point, 3 runs (cell with vacuum): from 20 s (42 atoms, 12 k-points) to 35 s (42 atoms, 24 k-points) on 16 vCPUs (AMD EPYC), summing to 76 s.", "r²SCAN single point with band energies, 3 runs (cell with vacuum): from 13 s (21 atoms, 36 k-points, bands at 16 k-points) to 51 s (42 atoms, 24 k-points, bands at 24 k-points) on 16 vCPUs (AMD EPYC), summing to 1.7 min.", "r²SCAN single point with band energies, 2 runs (7 atoms, bands at 1 k-point): 6 s (100 k-points) and 6 s (64 k-points) on 4 vCPUs (AMD EPYC).", "HSE06 single point with band energies (7 atoms, 100 k-points, bands at 2 k-points): 14 s on 16 vCPUs (AMD EPYC).", "HSE06 single point, 3 runs (cell with vacuum): from 14 s (14 atoms, 16 k-points) to 67 s (28 atoms, 8 k-points) on 16 vCPUs (AMD EPYC), summing to 2.4 min.", "Together these used 3.6 vCPU-hours.", "These runs were for 3 cuts of its faces together."]}}